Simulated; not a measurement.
{"formula": "PaPuO4", "space_group": "I4_1/amd", "property": "magnetic ground state among collinear orders", "method": {"name": "r²SCAN+U (U = 1 eV on Pu)", "program": "dft", "known_error": "Our tests don't give its error for the magnetic order of a compound of Np or Pu, and it can choose the wrong order, or give one to a crystal that really has none."}, "notes": ["The moments are spins alone, and a site's is that within a sphere whose radius is about 0.4 of its atom's shortest bond.", "The values with spin–orbit coupling rest on a further run, with no atom moved and the spins started along c. All the others leave it out. A small change in an actinide's spin doesn't show that the coupling matters little.", "Few compounds of Pa have been made, so a missing competing phase is likelier than usual.", "The moments on plutonium are the spins alone, without the orbital moment, which opposes the spin and is usually as large or larger. The real moments on plutonium, and their order, may be quite different, or they may vanish. With five 5f electrons plutonium's real moment is about 1 μB at most, and with six it is zero, so a larger spin here doesn't mean a larger real moment.", "The ground state's two gaps alone don't show whether spin–orbit coupling has inverted the bands.", "With spin–orbit coupling a gap in r²SCAN+U is usually too narrow, unless the bands are inverted, so it needn't be nearer the real one than the gap without."], "caution": "Some of these results are doubtful; see the notes after them.", "values": {"magnetic_order": "ferromagnetic", "kind_of_order_is_decided_in_this_method": false, "net_moment_μB_per_formula_unit": 5.0, "magnetisation_T": 0.72, "site_moments_μB": {"Pa": 0.11, "Pu": 4.37}, "with_spin_orbit": {"sizes_of_spin_moments_μB": {"Pu": 4.18}, "net_spin_moment_μB_per_formula_unit": 4.82}, "without_it_on_the_same_k_points": {"sizes_of_spin_moments_μB": {"Pu": 4.37}, "net_spin_moment_μB_per_formula_unit": 5.0}, "list_of_orders": [{"order": "parallel spins", "energy_meV_per_magnetic_atom": 0}, {"order": "spins opposed in half of the Pu–Pu pairs at 3.85 Å and none at 5.47 Å", "energy_meV_per_magnetic_atom": 0.3}, {"order": "spins opposed in 1/4 of the Pu–Pu pairs at 3.85 Å and half at 5.47 Å", "energy_meV_per_magnetic_atom": 1.0}, {"order": "spins opposed in half of the Pu–Pu pairs at 3.85 Å and all at 5.47 Å", "energy_meV_per_magnetic_atom": 1.2}, {"order": "spins opposed in all of the Pu–Pu pairs at 3.85 Å and none at 5.47 Å", "energy_meV_per_magnetic_atom": 1.2}]}, "structure": {"origin_choice": 2, "cell": {"a": 5.473, "c": 10.839}, "sites": [["Pa", "4a", 0, 0.75, 0.125], ["Pu", "4b", 0, 0.25, 0.375], ["O", "16f", 0.233, 0, 0]], "relaxed_in": "r²SCAN+U (U = 1 eV on Pu)", "starting_structure": "a calculated one from the Materials Project"}, "ground_state": {"method": "r²SCAN+U", "program": "dft", "energy_above_hull_meV_per_atom": 0}, "notes_on_the_results": {"notes": ["By their coarse meshes of k-points, the list's energies can be several meV off.", "The magnetic order is undecided, since the lowest states are too close to rank with confidence. One of them has opposed spins and no net moment, and the values are for another.", "No state is clearly lower than this one, of those found from seven collinear starts. The list's distances and energies, per Pu, are from rougher runs with fewer k-points, on the structure relaxed from parallel spins. With the two compared states relaxed and with the full k-points, the best other state lies 0.1 meV per Pu lower. That is so slight that parallel spins are shown by convention. In the rougher runs, an opposed order at +1.2 meV per Pu has a gap in r²SCAN+U that is 0.07 eV wider than parallel spins'. The list leaves out further states, from +1.3 up.", "An order of the f orbitals shifts atoms by up to 0.02 Å, which is averaged out in the structure that is given. Before that averaging, Pu has 8 O (2 at 2.40, 2 at 2.42 and 4 at 2.43 Å).", "The electrons with a U may settle in several states, and this is the lowest that a search found in this cell. The orbitals with a U have less symmetry than the starting structure, and the atoms were free to follow."]}}